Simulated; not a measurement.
{"formula": "RbNaFe2Cl8", "space_group": "C2/m", "property": "orbital make-up of the electronic states", "method": {"name": "r²SCAN+U+rVV10 (U = 2.5 eV on Fe), with Löwdin's projections of the states", "program": "our DFT code", "known_error": "In our tests on eleven compounds of Cr to Ni, VASP's U, which acts on other orbitals than our DFT code's, gave the d states 1 to 9 points more of the valence edge, in one made the lowest empty state another band's, and moved the d states' centre up by up to 0.4 eV and the anion's p down by up to 0.6 in the five where those were compared, while another choice of orbitals often changes a share by 10 to 60% of itself."}, "notes": ["Our DFT code projects the states on free atoms' orbitals, made orthogonal by Löwdin's method, and our own script averages over energy, so counts and shares are approximate.", "A shell's centre is the mean energy of the middle 80% of its filled states, over all its element's atoms, and its marks are the means around their 10% and 90% points. Its count includes its share of the bonds, so a formally empty shell has one too.", "Energies are from the valence-band top, and states are counted down to −12 eV, or −17 for Rb 4p and Cl 3p. A shell may have gaps between its marks, so its centre is a mean and needn't be a level. Weight in a distant band can pull a mark far out, and the centre too.", "The U lowers the filled states of the shell that it acts on and raises the empty ones, so these figures depend on its size.", "The shares of the highest filled and the lowest empty state are means over any states that are degenerate with them. Those within 0.3 eV can differ, since a flatter band nearby can outweigh that state.", "The rest of the states lies in shells that aren't named, such as most elements' outer s, or in no orbital, as between the atoms. Most metals' empty p shells aren't projected on, so their neighbours' counts and shares take in part of that weight.", "These states are calculated without spin–orbit coupling, which would split Rb 4p.", "The remaining notes are on the crystal's structure and ground state.", "In our tests on five chlorides and bromides, the gap in r²SCAN with a U was up to 1.5 eV too narrow.", "r²SCAN+U+rVV10 can choose the wrong magnetic order, or give one to a crystal that really has none."], "values": {"filled_shells": {"Rb 4p": {"electrons_per_atom": 6.0, "centre_eV": -8.57, "lower_mark_eV": -8.6, "upper_mark_eV": -8.5}, "Fe 3d": {"electrons_per_atom": 5.8, "centre_eV": -5.17, "lower_mark_eV": -5.9, "upper_mark_eV": -1.3}, "Cl 3p": {"electrons_per_atom": 5.6, "centre_eV": -1.31, "lower_mark_eV": -2.9, "upper_mark_eV": -0.3}}, "shares_within_0.3_eV_of_the_valence_band_top_percent": {"Cl 3p": 94, "Fe 3d": 5, "the rest": 1}, "shares_within_0.3_eV_of_the_conduction_band_bottom_percent": {"Fe 3d": 79, "Cl 3p": 18, "the rest": 3}, "shares_of_the_highest_filled_state_percent": {"Cl 3p": 93, "Fe 3d": 6, "the rest": 1}, "shares_of_the_lowest_empty_state_percent": {"Fe 3d": 87, "Cl 3p": 11, "the rest": 2}}, "structure": {"cell": {"a": 10.225, "b": 7.307, "c": 9.47, "beta": 99.5}, "sites": [["Rb", "2a", 0, 0, 0], ["Na", "2c", 0, 0, 0.5], ["Fe", "4i", 0.4074, 0, 0.7202], ["Cl", "4i", 0.2684, 0, 0.5172], ["Cl", "4i", 0.3194, 0, 0.9176], ["Cl", "8j", 0.0357, 0.2538, 0.7232]], "relaxed_in": "r²SCAN+U+rVV10 (U = 2.5 eV on Fe)", "starting_structure": "a calculated one from the Alexandria database"}, "ground_state": {"method": "r²SCAN+U+rVV10", "program": "our DFT code", "energy_above_hull_meV_per_atom": 22, "magnetic_order": "antiferromagnetic"}, "notes_on_the_results": {"notes": ["The highest energy at which Rb 4p holds most of the states is −8.49 eV, and the next band begins 2.60 eV above that."]}, "run_times": {"this_property": ["Our DFT code, r²SCAN+U+rVV10 single point with density of states (24 atoms, 36 k-points, 324-point k-mesh for the density of states, spin-polarised): 4.2 min on 16 vCPUs (Intel Xeon)."]}}